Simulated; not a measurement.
{"formula": "WMn2B4", "space_group": "Immm", "property": "optical response and colour of a metal", "method": {"name": "r²SCAN", "program": "dft", "known_error": "In our tests on 21 metals, its reflectance near 633 nm missed the measured one by 4 percentage points in the median, but by 19 to 28 in copper, TiN and AuAl₂, and in an earlier test by 38 in VN."}, "notes": ["The spectrum is that of independent particles, without local fields or spin–orbit coupling. The free electrons' damping isn't calculated, but taken as 0.1 eV. The transitions between bands are smeared by 0.1 eV, and their lifetimes, which would smooth peaks and dips, are left out.", "A reflectance is a flat surface's at normal incidence, and the colour is that of its mirror reflection in daylight. They and ε are means over polarisations. The film is free-standing and has that mean ε, and the sunlight is AM1.5G. The sphere is far smaller than the wavelength, and a value for a range is a mean over photon energy.", "These are the figures of the magnetic order that is given, and can change much with that order. The plasma energy and colour can be far off if the moments are false.", "The lowest plasmon is taken as the first energy at which ε₁ rises through zero with an ε₂ under 2, or under 5 if that zero is sharp.", "The remaining notes are on the crystal's structure and ground state.", "r²SCAN can give a metal moments that are too large, or that the real one lacks, and can choose the wrong order."], "values": {"unscreened_plasma_energy_of_free_electrons_eV": 4.67, "least_unscreened_plasma_energy_over_polarisations_eV": 4.2, "polarisation_of_plasmon_and_onset": "along a", "lowest_plasmon_eV": null, "interband_onset_eV": null, "reflectance_percent": {"450 nm": 52, "550 nm": 54, "633 nm": 54, "650 nm": 54}, "permittivity_at_633_nm": {"ε1": 1.8, "ε2": 22}, "interband_ε2": {"0.5 eV": 50, "0.75 eV": 41, "1 eV": 36, "1.25 eV": 31, "1.5 eV": 27, "2 eV": 22, "3 eV": 15, "5 eV": 9.9}, "colour_CIELAB": {"L*": 78, "a*": 1, "b*": 2, "C*": 2}, "sunlight_absorbed_by_an_opaque_piece_percent": 42, "daylight_through_a_10_nm_film_percent": 22, "width_of_hyperbolic_range_eV": 0.0, "absorption_of_a_small_sphere_in_water_um2_per_um3": {"400 to 700 nm": 14, "700 to 1350 nm": 4.9}, "mean_interband_ε2_from_800_to_2500_nm": 36}, "structure": {"cell": {"a": 3.008, "b": 3.087, "c": 12.868}, "sites": [["W", "2a", 0, 0, 0], ["Mn", "4j", 0.5, 0, 0.1866], ["B", "4i", 0, 0, 0.4287], ["B", "4j", 0.5, 0, 0.3539]], "relaxed_in": "r²SCAN", "starting_structure": "a calculated one from the Materials Project"}, "ground_state": {"method": "r²SCAN", "program": "dft", "energy_above_hull_meV_per_atom": 37, "magnetic_order": "ferromagnetic"}, "notes_on_the_results": {"notes": ["The free electrons' plasma energy is 4.67 eV (4.9 along a, 4.9 along b and 4.2 along c). The plasmon is given for light polarised along a, where the crystal conducts best. That polarisation's ε₁ first rises through zero at 1.71 eV, but with an ε₂ of 19 that is too damped to count as a plasmon. That polarisation has no plasmon up to 24 eV.", "For light polarised along a, the ε₂ of the transitions between bands is already over 1 at 0.3 eV, the lowest energy that is looked at, so no onset is given.", "At 633 nm, by axis, ε is 4.5 + 18i along a, 4.5 + 24i along b and −3.5 + 25i along c. Depending on the polarisation, it reflects 49% along a, 54% along b and 60% along c, a contrast of 11 points.", "The absorption of a small sphere of it in water has no strong, clear peak between 0.5 and 5 eV, but rises to 43 μm² per μm³ by 5 eV. The sphere's plasmon needs ε₁ near −3.5 and a small ε₂.", "From 0.69 eV to 2.36 eV, ε₁ is negative for one polarisation and positive for another, and that is the widest of several such stretches. But to count as hyperbolic it has to be larger in size than ε₂ in both, and no such range is 0.05 eV wide. Within that stretch it comes nearest at 1.32 eV, where ε is −1.3 + 28i along a, −5.7 + 31i along b and 6.6 + 35i along c."]}, "run_times": {"this_property": ["r²SCAN single point with independent-particle optics (7 atoms, 1,536 k-points, 37 empty bands, spin-polarised): 2.3 min on 16 vCPUs (AMD EPYC)."]}}